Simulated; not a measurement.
{"property": "binding of a point defect to a dislocation", "host": "Ge", "host_structure": "diamond-cubic", "dislocation": "perfect screw dislocation", "burgers_vector": "1/2⟨110⟩, 4.02 Å long", "line": "⟨110⟩", "form": "glide set, reconstructed with a double period, which in r²SCAN lies 0.06 eV/Å above the lowest form found", "defect": "S in place of Ge", "series": ["Substitutes for Ge, and its vacancy, at the perfect screw dislocation (glide set) in Ge, by defect", "S in place of Ge at the dislocations of Ge, by dislocation", "Substitutional S at the perfect screw dislocation (glide set) in diamond-cubic elements, by host"], "definition": "The defect's energy in the perfect crystal less that at its best place found at the core, each over the same cell without it, so that a positive value means attraction. The defect is defined by the atoms added and removed, and may take any shape. The main value has the Fermi level 48% of the way up each method's own gap, which is about as near to the middle as the clean cores stay neutral in HSE06, and on each side the charge that HSE06 makes stable there, among those found. The cores' own bands keep their filling.", "cell": "A periodic cell of 576 atoms, 16.1 Å long along the line, has two straight dislocations of opposite sign. Each lies 20 Å from the nearest other, and the cell was strained to cancel its mean stress, except along the line. They were begun undissociated, and the cell is too small for widely split partials. One dislocation takes the defect.", "method": "Plane-wave PAW DFT in our DFT code, at 0 K, with no vibrations or spin–orbit coupling. Every run has a cutoff of 330 eV (the middle of its fade, and below the program's default for many elements), with our DFT code's larger frozen core for Ge, and Gaussian smearing of 0.01 eV. r²SCAN relaxed the structures, at its own lattice. The values in HSE06 and a dielectric-dependent r²SCAN hybrid (5.6% exact exchange, which is 1/ε∞ in r²SCAN) are single points on those. Each supercell's energy follows our DFT code's search for lower electronic states, magnetic ones included. The reference is a perfect supercell of 576 atoms with the same length along the line. Forces are under 0.02 eV/Å, at the k-point (¼, ¼, ¼). Charged cells have Kumagai and Oba's correction, with r²SCAN's static permittivity (a mean of 17.7), and the two cells are aligned by the potential at the atoms farthest from the cores. A charge counts only where our own test finds its carriers bound to the defect, and not spread through the cell or along a core. A carrier that only a hybrid's own relaxation would trap is missed.", "search": "At the core the learned potential PET-MAD made 63 relaxations, from unlike sites and from random leaps. At each charge of the main search another learned potential relaxed 43 starts. DFT relaxed 17 structures: the lowest of those and some sites picked for their strain or bonding, and at other charges its own lowest. The perfect crystal was searched likewise, with 9 in DFT.", "known_errors": "This kind of calculation missed its small check against measurements. In Si, r²SCAN binds neutral O 44% and neutral B 90% more strongly than measured, and neutral Au 53% more weakly, though measurements average over sites. A weaker check of sites, mostly against images of nitride alloys, passed with 9 of 10: in eight cases in GaN, AlN and diamond (four from one experiment) r²SCAN puts the solute on the observed side of the core, as its size alone would, and in GaN it picks the dislocation that gathers more Al, but not the one that gathers more Mg. Binding energies in other hosts, and the charge levels, are unchecked. In 15 repeats, a cell with 1.8 times the atoms changed r²SCAN's binding by 0.025 eV (3%) on average, and by up to 0.08 eV (20%) for a charged dopant in GaAs. In 5, a longer line changed it by 0.016 eV (1%) on average. In 29 random cases, two searches from different seeds, one twice as wide and neither with exchanges of atoms, gave main values within 0.05 eV in 25. For a vacancy and an interstitial in SiC they differed by 0.6 and 0.7 eV (19 and 66%). In 6 cases the energy at some charge differed by over 0.1 eV, so the other charges and the levels are less sure. On 67 bindings in 14 semiconductors, r²SCAN in VASP differed by 0.024 eV (2%) on average, and at most by 0.18 eV (43%), for Cu in InP. That leaves out five in which VASP ended in another spin state, and those in which it gave no value. In 58 tests of r²SCAN, PBEsol and RPBE on small cells, these settings gave forces within 0.5% of those at 600 eV with the default cores.", "doubts": ["Some of these results are doubtful; see the notes after them."], "charge": {"at_the_core": 0, "in_the_perfect_crystal": 1}, "binding_energy_eV": {"r²SCAN": 1.55, "HSE06": 1.6, "dielectric-dependent r²SCAN hybrid": 1.57}, "agreement": "All find attraction. They span 0.05 eV, or 3% of their mean size.", "by_charge": {"+2": {"r²SCAN at the core": "3 Ge at 2.40–2.43 Å, 0.0 μB, but not stable while the clean core is neutral, so the core itself may hold these carriers", "r²SCAN in the perfect crystal": "4 Ge at 2.53 Å, 0.0 μB"}, "+1": {"r²SCAN at the core": "3 Ge at 2.34–2.41 Å, 1.0 μB, and metastable, as freeing carriers to a band gains 0.21 eV", "r²SCAN in the perfect crystal": "4 Ge at 2.54–2.56 Å, 1.0 μB"}, "0": {"r²SCAN at the core": "3 Ge at 2.31–2.87 Å, 0.0 μB", "r²SCAN in the perfect crystal": "3 Ge at 2.39 Å, 0.0 μB", "binding_eV": {"r²SCAN": 1.69, "HSE06": 1.67}}, "−1": {"r²SCAN at the core": "3 Ge at 2.30–2.83 Å, 1.0 μB, but not stable while the clean core is neutral, so the core itself may hold these carriers", "r²SCAN in the perfect crystal": "leaves electrons in a band"}, "−2": {"r²SCAN at the core": "not calculated", "r²SCAN in the perfect crystal": "3 Ge at 2.27–2.76 Å, 0.0 μB, and metastable, as freeing carriers to a band gains 0.75 eV"}}, "charge_levels": {"about": "Transitions between the charges that count, in eV above the perfect crystal's valence edge, so with no shallow, hydrogen-like ones. HSE06 has only the charges that r²SCAN makes stable in or near its gap, at the core or in the crystal. The core's are given only within the window in which the clean core stays neutral, as judged by the clean array's bands and by opening a bond to trap two carriers.", "r²SCAN": {"crystal's_gap": 0.34, "in_the_perfect_crystal": {"+2/+1": 0.09, "+1/0": 0.31}, "window": [0.05, 0.15], "at_the_core": "none found", "binding_eV_with_the_Fermi_level_at_the_window's_ends": [1.39, 1.53]}, "HSE06": {"crystal's_gap": 0.77, "in_the_perfect_crystal": {"+2/+1": 0.33, "+1/0": 0.44}, "window": [0.17, 0.42], "at_the_core": "none found", "binding_eV_with_the_Fermi_level_at_the_window's_ends": [1.24, 1.65]}}, "by_place": {"about": "r²SCAN's binding at each unlike place that it relaxed, with the charge 0 there and in the perfect crystal. It leaves out 1 where the defect didn't hold that charge or the other dislocation changed, which may be lower.", "columns": ["x from the core's middle (Å)", "y", "the clean site's volume (% over the crystal's)", "nearest atoms", "binding (eV)"], "rows": [[0.1, -0.8, 5.5, "3 Ge at 2.31–2.87 Å", 1.69], [-2.8, 0.1, 5.4, "2 Ge at 2.26–2.27 Å", 1.63], [1.1, -2.6, 5.5, "2 Ge at 2.27–2.28 Å", 1.58], [0.9, -0.6, 5.5, "3 Ge at 2.32–2.43 Å", 1.58], [3.2, 2.5, 2.8, "3 Ge at 2.35–2.41 Å", 1.57], [3.2, 2.6, 2.7, "3 Ge at 2.37–2.38 Å", 1.51], [-4.4, 0.8, -3.3, "4 Ge at 2.36–2.84 Å", 1.15]]}, "structures_in_r²SCAN": {"about": "Of the main states. Atoms are given in Å from the guest, with z along the line, and at the core y normal to {111}. The crystal's nearest neighbours are 2.46 Å apart. A Löwdin charge depends on its basis, and suits only a comparison of the two places.", "clean_core": {"period_ang": 8.03, "in_8.03_ang_of_line": {"rings_of_3_4_5_or_7_atoms": {"5": 4, "7": 8}, "atoms_without_their_four_usual_neighbours": {}}, "shortest_and_longest_bonds_ang": {"Ge–Ge": [2.4, 2.64]}, "least_and_greatest_bond_angle_deg": [92, 126]}, "at_the_core": {"ang_from_the_core's_middle": 0.9, "clean_site's_Voronoi_volume_percent_over_the_crystal's": 5.5, "clean_site's_neighbours": {"Ge": 4}, "electron's_potential_energy_at_the_clean_site_over_the_far_atoms'_eV": -0.01, "nearest_atoms": "3 Ge at 2.31–2.87 Å", "ang_off_its_site": 1.21, "host_atoms_that_moved_over_0.3_bonds": 0, "Lowdin_charge_e": -0.26, "moment_added_to_the_cell_muB": 0.0, "atoms": ["S 0.00 0.00 0.00", "Ge 0.81 0.14 -2.15", "Ge 0.49 -2.09 0.92", "Ge -0.38 1.37 2.49", "Ge -1.82 -2.88 0.60", "Ge -2.77 0.48 2.04", "Ge 2.43 1.21 2.21", "Ge 1.82 -3.05 -0.84", "Ge -0.91 1.43 -3.24", "Ge 0.65 -2.20 -2.87", "Ge -2.98 0.50 -2.16", "Ge 2.96 1.22 -1.95", "Ge -2.94 -1.95 -1.52", "Ge 3.87 0.36 0.12", "Ge -0.69 3.66 1.39", "Ge -4.00 1.30 -0.07", "Ge -2.88 -1.96 2.57"]}, "in_the_perfect_crystal": {"nearest_atoms": "4 Ge at 2.54–2.56 Å", "ang_off_its_site": 0.01, "host_atoms_that_moved_over_0.3_bonds": 0, "Lowdin_charge_e": -0.09, "moment_added_to_the_cell_muB": 1.0, "guest's_Hirshfeld_moment_muB": 0.06, "charge_correction_eV": 0.05, "atoms": ["S 0.00 0.00 0.00", "Ge -2.39 -0.85 0.00", "Ge 1.20 -0.85 -2.07", "Ge 0.00 2.54 0.00", "Ge 1.21 -0.85 2.09", "Ge -0.02 0.02 -4.02", "Ge 1.15 -3.30 -1.99", "Ge 3.50 0.02 -1.99", "Ge -3.47 0.01 2.03", "Ge -3.48 0.02 -2.03", "Ge -2.30 -3.30 0.00", "Ge -1.17 3.28 -2.03", "Ge -1.17 3.27 2.03", "Ge 2.35 3.27 0.00", "Ge 1.16 -3.30 2.00", "Ge -0.02 0.01 4.03", "Ge 3.50 0.01 2.00"]}}, "notes_on_the_results": {"doubts": ["With the guest replaced by Ge again, the dislocation relaxed up to 0.40 eV below the clean cell in r²SCAN. In every method such a fall is taken off the binding of each state whose core has changed in that way, which the main one's hasn't. A state that is only about halfway there is unsure by the whole fall, and a level includes any difference between its two charges' falls.", "In r²SCAN the clean cell would itself take up charge at that Fermi level, so the neutral line isn't the true reference there.", "Our DFT code warned of gap_may_close in HSE06 and the dielectric-dependent r²SCAN hybrid."]}, "run_times": ["r²SCAN relaxation of the host alone in the dipole's cell, with a search for lower electronic states, in our DFT code (576 atoms): 391 s on 32 vCPUs (AMD EPYC).", "a search of a defect's sites and shapes, with the learned potential PET-MAD, 2 runs (576 atoms): 204 to 449 s each on 16 vCPUs (AMD EPYC).", "r²SCAN relaxation of the defect in the dipole's cell, with a search for lower electronic states, in our DFT code, 17 runs (576 atoms): 29 to 145 s each on one H100.", "relaxations with a learned potential, and not DFT, 10 runs (576 atoms): 3 to 12 s each on one shared H100.", "r²SCAN relaxation of the host after the guest has left, in the dipole's cell, with a search for lower electronic states, in our DFT code, 2 runs (576 atoms): 29 to 30 s each on one H100.", "HSE06 single point of the defect in the dipole's cell, with a search for lower electronic states, in our DFT code, 3 runs (576 atoms): 53 to 54 s each on one H100.", "HSE06 single point of the host alone in the dipole's cell, with a search for lower electronic states, in our DFT code (576 atoms): 47 s on one H200.", "r²SCAN relaxation of carriers that the clean core traps, in the dipole's cell, with a search for lower electronic states, in our DFT code, 2 runs (576 atoms): 489 to 642 s each on 32 vCPUs (AMD EPYC).", "dielectric-dependent r²SCAN hybrid single point of the defect in the dipole's cell, with a search for lower electronic states, in our DFT code (576 atoms): 66 s on one H100.", "dielectric-dependent r²SCAN hybrid single point of the host alone in the dipole's cell, with a search for lower electronic states, in our DFT code (576 atoms): 63 s on one H100.", "r²SCAN relaxation of the host alone in the perfect supercell, with a search for lower electronic states, in our DFT code (576 atoms): 359 s on 32 vCPUs (AMD EPYC).", "r²SCAN relaxation of the defect in the perfect supercell, with a search for lower electronic states, in our DFT code, 9 runs (576 atoms): 28 to 115 s each on one H100.", "HSE06 single point of the defect in the perfect supercell, with a search for lower electronic states, in our DFT code, 4 runs (576 atoms): 50 to 55 s each on one H100.", "HSE06 single point of the host alone in the perfect supercell, with a search for lower electronic states, in our DFT code (576 atoms): 46 s on one H200.", "dielectric-dependent r²SCAN hybrid single point of the defect in the perfect supercell, with a search for lower electronic states, in our DFT code (576 atoms): 62 s on one H100.", "dielectric-dependent r²SCAN hybrid single point of the host alone in the perfect supercell, with a search for lower electronic states, in our DFT code (576 atoms): 62 s on one H200."]}